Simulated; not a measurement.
{"formula": "YTiIr", "space_group": "P4/nmm", "property": "electric field gradients and quadrupole couplings", "method": {"name": "r²SCAN", "program": "dft", "known_error": "These runs use's own PAW data, which differ from the ground state's."}, "notes": ["The gradients are for atoms at rest. Vzz is the tensor's principal value of largest size. A coupling is the size of eQVzz/h, for the isotope's tabulated quadrupole moment Q (Stone, IAEA, INDC(NDS)-0833, 2021).", "Spin–orbit coupling is left out, which can move the gradients at and beside Ir. In our tests it moved some heavy elements' by next to nothing, and Bi's in Bi₂Se₃ by over half."], "caution": "Some of these results are doubtful; see the notes after them.", "values": {"sites": {"Y": {"Vzz_1e21_V_per_m2": -0.32, "asymmetry": 0.0}, "Ti": {"Vzz_1e21_V_per_m2": 1.75, "asymmetry": 0.0, "isotope": "49Ti", "quadrupole_coupling_size_MHz": 10.5, "highest_NQR_line_MHz": 2.24}, "Ir": {"Vzz_1e21_V_per_m2": 4.45, "asymmetry": 0.0, "Vzz_axis": "along c", "isotope": "191Ir", "quadrupole_coupling_size_MHz": 87.9, "highest_NQR_line_MHz": 43.9}}}, "structure": {"origin_choice": 2, "cell": {"a": 4.361, "c": 6.602}, "sites": [["Y", "2c", 0.25, 0.25, 0.3577], ["Ti", "2a", 0.75, 0.25, 0], ["Ir", "2c", 0.25, 0.25, 0.7995]], "relaxed_in": "r²SCAN", "starting_structure": "a calculated one from the Alexandria database"}, "ground_state": {"method": "r²SCAN", "program": "dft", "energy_above_hull_meV_per_atom": 34, "magnetic_order": "none"}, "notes_on_the_results": {"notes": ["By Löwdin's projections in the DFT code, Ir's d orbitals hold 8.07 electrons, and dxy + dx²−y² − (dxz + dyz)/2 − dz² is −0.09, with z along the axis of Vzz. These counts move charge from anions to cations, so they compare only between sites with like neighbours, and to about 0.03 electron. A positive imbalance makes Vzz more positive, but uneven p orbitals, which aren't counted, often outweigh it.", "The gradient at Ir is less sure than the known error says.", "At Y and Ti, a coarser mesh of k-points may change the gradient by up to a quarter, or by 0.04 × 10²¹ V/m² where it is small.", "The remaining notes are on the crystal's structure and ground state.", "The crystal lies 34 meV per atom above another structure of this formula, one from our own calculations in space group Pnma."]}, "run_times": {"this_property": ["r²SCAN single point with electric field gradients (6 atoms, 3,042 k-points): 88 s on 4 vCPUs (Intel Xeon).", "r²SCAN single point with electric field gradients on a coarser k-mesh as a check (6 atoms, 1,452 k-points): 12 s on 4 vCPUs (Intel Xeon).", "r²SCAN single point (6 atoms, 640 k-points): 16 s on 4 vCPUs (AMD EPYC).", "Together these used 7.7 vCPU-minutes."]}}